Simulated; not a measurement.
{"formula": "Y3Mg3CuAg2", "space_group": "P-62m", "property": "optical response and colour of a metal", "method": {"name": "r²SCAN", "program": "dft", "known_error": "In our tests on 21 metals, its reflectance near 633 nm missed the measured one by 4 percentage points in the median, but by 19 to 28 in copper, TiN and AuAl₂, and in an earlier test by 38 in VN."}, "notes": ["The spectrum is that of independent particles, without local fields or spin–orbit coupling. The free electrons' damping isn't calculated, but taken as 0.1 eV. The transitions between bands are smeared by 0.1 eV, and their lifetimes, which would smooth peaks and dips, are left out.", "A reflectance is a flat surface's at normal incidence, and the colour is that of its mirror reflection in daylight. They and ε are means over polarisations. The film is free-standing and has that mean ε, and the sunlight is AM1.5G. The sphere is far smaller than the wavelength, and a value for a range is a mean over photon energy.", "r²SCAN puts the filled d bands of Ag too high, so any transitions from them begin too low, in a true metal by some tenths of an eV.", "The lowest plasmon is taken as the first energy at which ε₁ rises through zero with an ε₂ under 2, or under 5 if that zero is sharp. The strongest peak of energy loss can lie far higher. Over 8 eV ε₁ often grazes zero, so the plasmon can be many eV wide, and another zero could have counted. Its energy hasn't been tested against measurement."], "values": {"unscreened_plasma_energy_of_free_electrons_eV": 3.84, "least_unscreened_plasma_energy_over_polarisations_eV": 3.23, "polarisation_of_plasmon_and_onset": "along c", "lowest_plasmon_eV": 11.59, "interband_onset_eV": null, "reflectance_percent": {"450 nm": 57, "550 nm": 67, "633 nm": 68, "650 nm": 68}, "permittivity_at_633_nm": {"ε1": -12, "ε2": 16}, "interband_ε2": {"0.5 eV": 110, "0.75 eV": 45, "1 eV": 25, "1.25 eV": 21, "1.5 eV": 23, "2 eV": 14, "3 eV": 7.0, "5 eV": 5.5}, "plasmonic_quality_−ε1/ε2_at_633_nm": 0.76, "colour_CIELAB": {"L*": 85, "a*": 0, "b*": 8, "C*": 8}, "sunlight_absorbed_by_an_opaque_piece_percent": 33, "daylight_through_a_10_nm_film_percent": 33, "width_of_hyperbolic_range_eV": 0.0, "absorption_of_a_small_sphere_in_water_um2_per_um3": {"400 to 700 nm": 26, "700 to 1350 nm": 5.3}, "mean_interband_ε2_from_800_to_2500_nm": 37}, "structure": {"cell": {"a": 7.58, "c": 4.12}, "sites": [["Y", "3f", 0.407, 0, 0], ["Mg", "3g", 0.7628, 0, 0.5], ["Cu", "1a", 0, 0, 0], ["Ag", "2d", "1/3", "2/3", 0.5]], "relaxed_in": "r²SCAN", "starting_structure": "a calculated one from the Open Quantum Materials Database"}, "ground_state": {"method": "r²SCAN", "program": "dft", "energy_above_hull_meV_per_atom": 0, "magnetic_order": "none"}, "notes_on_the_results": {"notes": ["The free electrons' plasma energy is 3.84 eV (3.2 across c and 4.8 along c). The plasmon is given for light polarised along c, where the crystal conducts best. That polarisation's ε₁ first rises through zero at 4.36 eV, but with an ε₂ of 5.1 that is too damped to count as a plasmon. The lowest zero that is sharp, or has little loss, is the plasmon at 11.59 eV.", "Up to 8 eV, the mean ε₂ of the transitions between bands has a local peak of 5.7 at 5.7 eV. For light polarised along c, the ε₂ of the transitions between bands is already over 1 at 0.3 eV, the lowest energy that is looked at, so no onset is given. A clear window, in which it stays under 1 just above the plasmon, is looked for only where the plasmon lies under 5 eV.", "Between 0.5 and 5 eV, a small sphere of it in water absorbs with its most prominent peak at 3.68 eV, where its cross-section for each volume is 98 μm² per μm³ and ε is −2.7 + 3.6i for the polarisation that absorbs most. The sphere's plasmon needs ε₁ near −3.5 and a small ε₂.", "From 4.65 eV to 4.96 eV, ε₁ is negative for one polarisation and positive for another, and that is the widest of several such stretches. But to count as hyperbolic it has to be larger in size than ε₂ in both, and no such range is 0.05 eV wide. Within that stretch it comes nearest at 4.80 eV, where ε is 0.66 + 4.7i across c and −1.6 + 5.3i along c."]}, "run_times": {"this_property": ["r²SCAN single point with independent-particle optics (9 atoms, 396 k-points, 136 bands, k·p interpolation between the k-points): 1.8 min on 4 vCPUs (AMD EPYC)."]}}